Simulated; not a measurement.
{"material": "amorphous SiO₂/largely crystalline HfO₂ with an oxide layer of 75% Yb and 25% Ta", "family": "dipole layers between amorphous silica and largely crystalline hafnia", "design": {"dopant": "Yb", "codopant": "Ta", "share": 25}, "added_cations_1e14_per_cm2": {"Ta": 1.81, "Yb": 5.44}, "method": "Learned potentials made this structure. NEP89 quenched the two films, and PET-MAD relaxed them, and then, with every mass set to 25 u, melted the middle of the stack at 5000 K, held it at 3200 K for 4.5 ps, cooled it to 1400 K in 9 ps and then to 100 K, and relaxed it. r²SCAN in VASP at 420 eV (PAW, Γ point, dipole correction) then relaxed it for up to 12 steps, towards 0.12 eV/Å. Atoms tagged 0 stayed where the potentials put them, and those tagged 2 moved as one body. A threshold shift is the vacuum step of a blank, which is the same stack with a layer of HfO₂, less this stack's. The learned potential is poor for open 4f shells, so it melted Lu in place of Yb, and only the DFT relaxation tells the two apart. There Yb is trivalent, with its 4f electrons held in the core, so their levels are left out of the gap. Our DFT code has no PAW file of Eu, Gd or Yb with 4f in the core, so VASP calculated these cells. The undoped ones are our DFT code's.", "check_against_measurements": "This method missed its check: for six elements, differences between mean shifts were 0.32 V off, where 0.25 was allowed and predicting no change gives 0.44. That supports a large change's direction, and not its size. The other quantities are unchecked. No measured shift was compared for Yb.", "limits": "There is no silicon channel, gate metal or fixed charge, and the layer was put at the interface by hand. The potentials have no explicit long-range electrostatics. PET-MAD's energies favour large dipoles more than r²SCAN's do, so it probably exaggerates differences between layers. The slab's free faces can set its gap. The melt's height is fixed by an assumed volume for each oxide, which the added thickness mostly repeats.", "note": "This is one small glass. Its step scatters from glass to glass by 0.6 to 1.2 V, depending on the layer, so only the mean of many is a prediction. A state's shares are of its weight inside VASP's PAW spheres, and another division would give other shares.", "zero_of_the_shifts": "The blank only adds HfO₂ to HfO₂, which should shift nothing, yet its vacuum step lies 0.26 ± 0.05 V from that of the stack with no layer, for an unknown cause. So the zero of these shifts is unsure by about that much, and those from the blank were mostly more negative than the measured ones.", "threshold_shift_of_all_cells_V": {"mean": 0.003, "standard_error": 0.075, "cells": 128, "mean_from_the_stack_with_no_layer": 0.268}, "r2SCAN": {"vacuum_step_hafnia_less_silica_eV": -1.35, "slab_gap_eV": 3.721, "highest_filled_state_shares": {"Si": 0.0, "O": 0.81, "Hf": 0.02, "Yb": 0.17, "Ta": 0.0}, "lowest_empty_state_shares": {"Si": 0.01, "O": 0.16, "Hf": 0.01, "Yb": 0.12, "Ta": 0.7}, "threshold_shift_V": -0.562, "largest_force_left_eV_per_angstrom": 0.404, "dopants": {"Ta": {"effective_coordination_number": 4.18, "oxygen_bond_angstrom": 1.889, "share_of_its_oxygens_on_Si": 0.22, "share_of_its_oxygens_on_Hf": 0.33}, "Yb": {"effective_coordination_number": 5.04, "oxygen_bond_angstrom": 2.191, "share_of_its_oxygens_on_Si": 0.35, "share_of_its_oxygens_on_Hf": 0.52}}, "Si_O_Si_bridges": 43, "oxygens_on_one_Si": 10, "O_O_bonds": 0}, "structure_from_the_learned_potentials": {"cell_angstrom": [10.5, 10.5, 29.0], "elements": "Si Si O O O O Si Si O Si Si Si O O Si O O O O O Si Si Si O Si Si O O Si Si O Si O O O O O Si Si O O O O O O O O O O O Si O Si O O O Si O O O Si O O O O O O O O Si Si O O O O O O O O Hf Hf O Hf Hf O O Hf O O Hf Hf O O O Hf O O O O O O O Hf O O Hf Hf Hf Hf O O Hf Hf O O O Hf Hf O O O O O O Hf O O Hf Hf O O O O Hf O O Hf O O O Hf O Hf O O Yb O O O O Yb Yb O O O O O O O Yb Yb Yb O Ta Ta O", "tags": "0101000101110111110101010110000011101111000110111011010110100001100110101222221122222221122112121212111111122221122122211121221212122111112211111111111111111111111111", "positions_angstrom": [[0.085, 1.847, 6.15], [1.0, 8.059, 9.121], [5.733, 1.923, 8.812], [1.587, 2.068, 11.041], [9.48, 2.924, 5.519], [9.494, 8.159, 6.09], [8.336, 3.964, 6.146], [1.116, 8.927, 12.082], [6.788, 7.422, 5.86], [2.794, 3.29, 11.051], [6.793, 1.978, 10.035], [8.74, 3.568, 13.241], [6.843, 3.628, 5.571], [3.598, 6.93, 11.915], [4.933, 7.404, 11.141], [2.49, 5.426, 13.985], [5.928, 6.105, 11.249], [1.194, 7.443, 12.805], [8.656, 5.58, 6.041], [8.797, 7.509, 13.425], [0.212, 9.227, 6.441], [0.416, 3.249, 11.081], [4.4, 2.756, 8.417], [9.784, 2.905, 12.19], [8.275, 7.118, 6.522], [8.753, 7.004, 9.6], [1.28, 8.808, 10.487], [4.267, 8.167, 5.078], [3.259, 9.254, 5.829], [3.869, 7.798, 8.197], [1.657, 8.867, 5.718], [5.261, 3.991, 5.832], [1.522, 3.127, 16.122], [8.194, 5.586, 10.118], [2.224, 9.908, 12.58], [4.216, 2.88, 5.207], [5.191, 0.355, 13.402], [6.146, 10.197, 12.268], [4.276, 7.742, 15.601], [3.564, 3.399, 9.632], [1.594, 2.156, 5.601], [10.28, 0.24, 5.954], [2.362, 7.375, 8.625], [4.716, 7.794, 9.576], [9.764, 4.505, 14.156], [8.092, 7.309, 8.142], [8.298, 1.736, 9.437], [3.77, 2.924, 12.227], [6.665, 3.492, 10.643], [3.715, 9.208, 7.399], [7.084, 4.982, 11.132], [8.424, 8.1, 10.789], [5.203, 6.975, 5.758], [7.782, 4.726, 12.585], [8.313, 3.641, 7.726], [5.522, 8.784, 11.762], [8.715, 8.692, 12.288], [0.012, 2.103, 7.751], [10.348, 6.935, 9.347], [4.516, 6.73, 7.197], [3.172, 1.799, 5.878], [5.078, 5.465, 5.132], [3.427, 1.845, 7.489], [1.582, 4.413, 11.259], [10.12, 3.58, 9.731], [3.462, 0.288, 5.321], [4.916, 3.97, 7.444], [0.224, 4.412, 18.218], [6.396, 0.812, 11.091], [9.313, 2.744, 8.62], [2.663, 6.836, 13.26], [0.502, 9.185, 8.059], [4.198, 9.204, 16.43], [4.414, 4.331, 22.109], [1.937, 2.575, 23.866], [4.746, 6.08, 23.92], [9.996, 2.573, 23.921], [1.938, 6.078, 23.867], [2.914, 0.985, 17.953], [9.614, 6.081, 18.691], [3.304, 9.577, 22.393], [7.186, 9.579, 23.865], [5.891, 7.826, 23.495], [0.64, 4.322, 23.496], [4.414, 0.828, 22.11], [1.886, 7.828, 21.908], [0.639, 7.824, 23.495], [0.214, 7.753, 18.325], [7.902, 2.583, 14.163], [0.642, 0.823, 23.496], [8.554, 9.576, 22.393], [5.318, 2.643, 16.41], [0.526, 6.049, 20.134], [9.666, 0.825, 22.108], [4.445, 2.662, 18.297], [7.136, 7.824, 21.908], [5.768, 7.486, 15.122], [1.937, 9.576, 23.866], [8.216, 7.737, 18.288], [7.188, 6.079, 23.868], [8.301, 6.066, 20.272], [5.434, 0.702, 18.166], [6.863, 4.384, 19.824], [5.607, 4.504, 18.107], [5.74, 6.112, 20.06], [1.581, 7.87, 19.837], [1.681, 4.301, 19.766], [3.303, 6.08, 22.394], [5.889, 0.826, 23.496], [4.746, 9.576, 23.92], [7.184, 2.576, 23.865], [4.306, 9.491, 18.544], [9.535, 9.526, 18.425], [9.997, 6.074, 23.918], [1.886, 4.327, 21.91], [5.746, 9.536, 20.034], [8.553, 2.574, 22.394], [8.554, 6.074, 22.393], [4.744, 2.58, 23.922], [8.286, 9.479, 20.234], [0.318, 0.808, 15.029], [8.18, 4.436, 18.271], [9.664, 4.322, 22.11], [8.682, 2.549, 16.634], [3.304, 2.579, 22.393], [7.136, 0.826, 21.909], [0.521, 2.553, 19.934], [5.889, 4.328, 23.497], [9.454, 2.626, 18.515], [7.134, 4.328, 21.91], [5.623, 7.842, 18.142], [1.886, 0.829, 21.909], [9.665, 7.825, 22.106], [6.897, 7.827, 19.838], [8.331, 0.772, 18.466], [3.03, 4.378, 18.15], [6.865, 0.777, 19.793], [0.386, 6.494, 15.813], [4.415, 7.828, 22.107], [9.996, 9.574, 23.92], [1.707, 0.908, 19.712], [3.046, 5.976, 20.232], [4.279, 6.123, 18.556], [5.781, 2.598, 19.82], [0.562, 9.705, 19.858], [3.202, 1.079, 13.049], [8.076, 6.006, 15.854], [3.059, 1.053, 15.131], [9.202, 9.39, 16.476], [3.076, 2.584, 20.137], [5.111, 0.606, 15.702], [7.11, 3.909, 16.353], [3.792, 6.419, 16.497], [3.035, 7.836, 18.508], [7.634, 9.783, 12.809], [3.247, 7.89, 14.364], [0.349, 0.944, 17.892], [3.061, 9.746, 20.196], [6.931, 10.231, 15.671], [7.248, 8.27, 16.354], [2.072, 5.167, 15.988], [8.713, 0.801, 15.393], [10.11, 9.474, 12.359], [9.485, 6.258, 14.688], [1.548, 1.342, 16.253], [8.27, 2.66, 20.222]]}, "structure_after_r2SCAN": {"cell_angstrom": [10.5, 10.5, 29.0], "elements": "Si Si O O O O Si Si O Si Si Si O O Si O O O O O Si Si Si O Si Si O O Si Si O Si O O O O O Si Si O O O O O O O O O O O Si O Si O O O Si O O O Si O O O O O O O O Si Si O O O O O O O O Hf Hf O Hf Hf O O Hf O O Hf Hf O O O Hf O O O O O O O Hf O O Hf Hf Hf Hf O O Hf Hf O O O Hf Hf O O O O O O Hf O O Hf Hf O O O O Hf O O Hf O O O Hf O Hf O O Yb O O O O Yb Yb O O O O O O O Yb Yb Yb O Ta Ta O", "tags": "0101000101110111110101010110000011101111000110111011010110100001100110101222221122222221122112121212111111122221122122211121221212122111112211111111111111111111111111", "positions_angstrom": [[0.085, 1.847, 6.15], [1.0, 8.031, 9.107], [5.733, 1.923, 8.812], [1.549, 2.08, 10.844], [9.48, 2.924, 5.519], [9.494, 8.159, 6.09], [8.336, 3.964, 6.146], [1.315, 9.172, 12.063], [6.788, 7.422, 5.86], [2.793, 3.211, 11.034], [6.809, 2.041, 10.013], [9.036, 3.923, 13.211], [6.843, 3.628, 5.571], [3.706, 7.205, 12.017], [5.027, 7.51, 11.131], [2.697, 5.968, 14.234], [5.929, 6.143, 11.249], [1.44, 7.892, 13.192], [8.656, 5.58, 6.041], [9.279, 7.832, 13.461], [0.212, 9.227, 6.441], [0.46, 3.307, 10.99], [4.4, 2.756, 8.417], [9.891, 3.027, 12.179], [8.275, 7.118, 6.522], [8.817, 7.038, 9.581], [1.258, 8.624, 10.56], [4.267, 8.167, 5.078], [3.259, 9.254, 5.829], [3.869, 7.798, 8.197], [1.657, 8.867, 5.718], [5.261, 3.991, 5.832], [2.426, 3.701, 16.082], [8.208, 5.66, 10.121], [2.582, 10.055, 12.31], [4.216, 2.88, 5.207], [5.53, 0.451, 13.435], [6.333, 10.259, 12.215], [5.069, 8.329, 15.545], [3.626, 3.393, 9.662], [1.594, 2.156, 5.601], [10.28, 0.24, 5.954], [2.362, 7.375, 8.625], [4.717, 7.824, 9.573], [10.189, 4.964, 13.811], [8.092, 7.309, 8.142], [8.314, 1.75, 9.441], [3.722, 2.835, 12.25], [6.693, 3.558, 10.624], [3.715, 9.208, 7.399], [7.113, 5.042, 11.127], [8.706, 8.162, 10.796], [5.203, 6.975, 5.758], [7.866, 4.831, 12.561], [8.313, 3.641, 7.726], [5.713, 8.859, 11.69], [9.007, 8.89, 12.238], [0.012, 2.103, 7.751], [10.384, 6.867, 9.23], [4.516, 6.73, 7.197], [3.172, 1.799, 5.878], [5.078, 5.465, 5.132], [3.427, 1.845, 7.489], [1.656, 4.418, 11.252], [10.094, 3.655, 9.693], [3.462, 0.288, 5.321], [4.916, 3.97, 7.444], [1.389, 4.988, 18.138], [6.436, 0.882, 11.054], [9.313, 2.744, 8.62], [3.018, 7.328, 13.474], [0.502, 9.185, 8.059], [5.079, 9.797, 16.37], [5.555, 4.925, 21.989], [3.078, 3.17, 23.747], [5.887, 6.675, 23.801], [11.137, 3.167, 23.802], [3.079, 6.672, 23.748], [3.903, 1.698, 17.922], [10.741, 6.706, 18.45], [4.444, 10.172, 22.274], [8.327, 10.173, 23.746], [7.032, 8.421, 23.376], [1.781, 4.917, 23.377], [5.555, 1.423, 21.99], [3.027, 8.422, 21.788], [1.78, 8.418, 23.376], [1.326, 8.423, 18.218], [8.438, 3.04, 14.388], [1.783, 1.418, 23.377], [9.695, 10.17, 22.274], [6.339, 3.16, 16.369], [1.665, 6.668, 19.934], [10.807, 1.419, 21.989], [5.53, 3.219, 18.222], [8.278, 8.418, 21.789], [6.545, 8.162, 14.978], [3.078, 10.17, 23.747], [9.294, 8.286, 18.11], [8.329, 6.673, 23.748], [9.451, 6.665, 20.129], [6.449, 1.264, 18.124], [8.003, 4.98, 19.716], [6.701, 5.072, 18.025], [6.876, 6.702, 19.937], [2.655, 8.492, 19.753], [2.801, 4.888, 19.712], [4.444, 6.674, 22.274], [7.03, 1.421, 23.376], [5.886, 10.171, 23.801], [8.325, 3.17, 23.746], [5.418, 10.023, 18.453], [10.609, 10.11, 18.342], [11.138, 6.668, 23.799], [3.027, 4.921, 21.791], [6.878, 10.07, 19.918], [9.694, 3.168, 22.275], [9.695, 6.669, 22.274], [5.884, 3.174, 23.802], [9.406, 10.046, 20.109], [1.483, 1.317, 14.858], [9.316, 4.996, 18.158], [10.805, 4.917, 21.99], [9.875, 3.116, 16.524], [4.445, 3.173, 22.274], [8.277, 1.42, 21.79], [1.63, 3.135, 19.82], [7.03, 4.922, 23.378], [10.55, 3.224, 18.429], [8.275, 4.922, 21.791], [6.71, 8.403, 17.994], [3.027, 1.423, 21.789], [10.806, 8.42, 21.987], [8.038, 8.379, 19.704], [9.359, 1.379, 18.35], [4.112, 4.934, 18.089], [7.924, 1.343, 19.691], [0.872, 6.773, 16.159], [5.556, 8.423, 21.988], [11.137, 10.168, 23.801], [2.802, 1.485, 19.676], [4.204, 6.501, 20.151], [5.384, 6.678, 18.466], [6.926, 3.182, 19.699], [1.646, 10.306, 19.813], [3.423, 1.099, 13.312], [8.852, 6.468, 15.632], [4.084, 1.653, 15.253], [10.247, 9.983, 16.399], [4.194, 3.177, 20.099], [6.143, 1.166, 15.485], [8.143, 4.401, 16.298], [4.677, 6.994, 16.467], [4.153, 8.392, 18.507], [7.846, 9.902, 12.652], [3.853, 8.371, 14.421], [1.352, 1.448, 17.839], [4.185, 10.36, 20.094], [7.971, 10.724, 15.506], [8.208, 8.723, 16.147], [2.818, 5.735, 16.302], [9.782, 1.307, 15.383], [10.346, 9.822, 12.301], [10.367, 6.656, 14.55], [2.561, 1.937, 16.279], [9.403, 3.266, 20.13]]}, "run_times": ["melt and quench of 2 cells with the learned potential PET-MAD, 64 runs (166 atoms): 2,061 to 5,567 s each on 4 vCPUs (AMD EPYC, Intel Xeon).", "r²SCAN relaxation in VASP, 128 runs (166 atoms): 935 to 7,889 s each on 16 vCPUs (AMD EPYC, Intel Xeon).", "HSE06 single point in VASP, 4 runs (166 atoms): 1,552 to 1,945 s each on 16 vCPUs (AMD EPYC)."]}